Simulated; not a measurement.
{"material": "amorphous Al₀.₉Si₀.₁O₀.₉₄N₀.₄ on GaN", "family": "amorphous insulators on GaN and silicon carbide", "design": {"channel": "GaN", "host": "Al", "guest": "Si", "share": 0.1, "nitrogen": 0.3}, "what": "one cell of amorphous Al₀.₉Si₀.₁O₀.₉₄N₀.₄", "formula": "Al50N22O52Si5", "method": "Quenched from the melt with the learned potential PET-MAD, which also gave the vibrations, and relaxed with its cell in r²SCAN (our DFT code). The gap with vibrations is from one snapshot, so its difference from the gap at rest is noisy. A gap is at Γ. It passes over one filled level for every 20 anions, and up to as many empty ones that are spread over fewer than ten atoms. Our DFT code is version 0.2.0, and VASP is version 6.6.1, in our patched build r10. PET-MAD gives forces in two ways, as the gradient of its energy and by a quicker direct prediction, which needn't agree with it. This cell was quenched with the gradient, and the glasses in the method's own check against measurements with the direct forces. The optical permittivity is from r²SCAN in VASP.", "check_against_measurements": {"summary": "Barriers for holes were compared with 18 photoemission values from three groups, mostly of simple oxides on GaN. A change of insulator within one group's values was 0.63 eV off, against 1.03 eV for predicting no change, but among the metal oxides alone it was hardly better than predicting no change. Barriers for electrons failed the same check (1.6 eV off, no better than no change), and oxynitrides, the interface's own dipole and the other properties are unchecked.", "properties": {"barrier for holes": {"bar": "missed, with an error in a change of 0.63 eV, where 0.5 was allowed and predicting no change gives 1.03", "least_change_taken_as_resolved": "0.65 eV"}}, "failed": {"barrier for electrons": "an error in a change of 1.63 eV, against a bar of 0.50 and 1.60 for predicting no change"}}, "known_limit": "Against 12 measured cases on GaN and SiC, ten of this method's conduction edges were within about 0.8 eV, as often high as low. MgO's was about 3 eV too low, and that of an oxide of Al and Ti 1.5 eV too high. So a change in the barrier for electrons between insulators was no better than predicting none.", "caveats": ["By our own rule, a cell is partly crystallised if its cations' strongest Bragg peak is over half a perfect crystal's. Glassy ones have 0.15 to 0.4 of it, and some lie between.", "The hybrid's gaps of these glasses can miss those of real films by about 2 eV either way. Silica's is 9.9 eV against a measured 8.9 (Afanas'ev and Stesmans, 2000), and MgO's barriers on GaN are 2.3 eV for holes and 0.1 for electrons, against a measured 1.2 and 2.8 (Supardan and colleagues, 2019)."], "quench_ps": 13.8, "partly_crystallised": false, "density_g_cm3": 2.902, "optical_permittivity_zz": 3.07, "gap_ev": {"r2scan": 3.817, "hse06": 4.746, "dielectric_dependent_pbe0": 6.171, "dielectric_dependent_pbe0_with_vibrations": 5.753}, "cations": {"Al": {"anions_around": 4.36, "median_bond_angstrom": 1.853}, "Si": {"anions_around": 4.0, "median_bond_angstrom": 1.652}}, "largest_force_left_ev_angstrom": 0.033, "structure_from_learned_potential": {"lattice_angstrom": [[11.461, 0.0, 0.0], [0.0, 11.461, 0.0], [0.0, 0.0, 11.461]], "sites_fractional": [["O", 0.6654, 0.8657, 0.589], ["O", 0.0069, 0.5574, 0.4286], ["Al", 0.4631, 0.0175, 0.7099], ["N", 0.0003, 0.2748, 0.5154], ["O", 0.0891, 0.3292, 0.1183], ["Al", 0.7401, 0.9869, 0.6571], ["O", 0.8766, 0.4088, 0.818], ["O", 0.4549, 0.4596, 0.357], ["O", 0.2903, 0.2527, 0.3346], ["Al", 0.1902, 0.8265, 0.2831], ["O", 0.5342, 0.6599, 0.9468], ["Al", 0.5375, 0.2816, 0.1346], ["O", 0.2411, 0.1495, 0.9265], ["Al", 0.1605, 0.5858, 0.4479], ["O", 0.2215, 0.8307, 0.6466], ["Al", 0.4317, 0.7437, 0.8356], ["O", 0.9193, 0.9559, 0.4042], ["Al", 0.0344, 0.3834, 0.7963], ["Al", 0.1067, 0.1869, 0.1665], ["O", 0.425, 0.074, 0.3239], ["Al", 0.0512, 0.8702, 0.874], ["Al", 0.1609, 0.469, 0.0761], ["Al", 0.6029, 0.8538, 0.4474], ["Al", 0.2191, 0.9839, 0.658], ["O", 0.1008, 0.9955, 0.7853], ["N", 0.0519, 0.7439, 0.99], ["Al", 0.5292, 0.705, 0.0965], ["N", 0.8989, 0.7092, 0.2286], ["N", 0.624, 0.2079, 0.2359], ["Al", 0.3132, 0.409, 0.3275], ["Al", 0.7429, 0.726, 0.2684], ["N", 0.1723, 0.6711, 0.3159], ["O", 0.4574, 0.8448, 0.4206], ["N", 0.7695, 0.9068, 0.2341], ["O", 0.3501, 0.8254, 0.9426], ["N", 0.7689, 0.7824, 0.9955], ["O", 0.2012, 0.6116, 0.5924], ["O", 0.4325, 0.0521, 0.9763], ["Al", 0.7741, 0.4632, 0.7035], ["Al", 0.96, 0.3957, 0.1718], ["Al", 0.0903, 0.1242, 0.8878], ["Al", 0.9698, 0.4392, 0.529], ["O", 0.5483, 0.8573, 0.0887], ["Al", 0.5561, 0.5248, 0.2452], ["Si", 0.7924, 0.9034, 0.9066], ["Al", 0.669, 0.1563, 0.9662], ["Al", 0.7149, 0.6277, 0.9205], ["N", 0.3669, 0.0376, 0.5706], ["O", 0.5198, 0.461, 0.7956], ["O", 0.0299, 0.5304, 0.1559], ["N", 0.2279, 0.0819, 0.1734], ["O", 0.6192, 0.0757, 0.6855], ["N", 0.363, 0.386, 0.9385], ["O", 0.4972, 0.6808, 0.6981], ["Al", 0.2198, 0.7652, 0.0155], ["Al", 0.5277, 0.9348, 0.9513], ["O", 0.2942, 0.4399, 0.7285], ["O", 0.251, 0.6063, 0.0329], ["O", 0.0676, 0.7156, 0.7694], ["O", 0.7924, 0.2288, 0.9163], ["Si", 0.942, 0.2358, 0.3837], ["N", 0.0136, 0.2229, 0.7802], ["Al", 0.1188, 0.9867, 0.1106], ["N", 0.5525, 0.2574, 0.9748], ["Al", 0.6965, 0.8986, 0.0994], ["Al", 0.3851, 0.1965, 0.5749], ["Al", 0.7468, 0.3042, 0.2766], ["N", 0.6885, 0.9993, 0.9695], ["Al", 0.7835, 0.0245, 0.3503], ["Si", 0.1953, 0.7059, 0.6977], ["N", 0.0633, 0.9129, 0.2361], ["Al", 0.5665, 0.4031, 0.452], ["O", 0.6531, 0.6422, 0.1742], ["O", 0.1695, 0.9232, 0.9808], ["N", 0.065, 0.1697, 0.3271], ["O", 0.2717, 0.791, 0.1585], ["N", 0.2061, 0.4333, 0.4426], ["N", 0.5353, 0.2463, 0.4943], ["O", 0.535, 0.4343, 0.1229], ["Al", 0.9085, 0.7101, 0.0604], ["O", 0.9163, 0.3637, 0.3137], ["Al", 0.2678, 0.5086, 0.8745], ["Al", 0.3813, 0.2143, 0.9769], ["Al", 0.0183, 0.6187, 0.284], ["Al", 0.0064, 0.1494, 0.6283], ["O", 0.6682, 0.433, 0.3331], ["N", 0.109, 0.4783, 0.9063], ["O", 0.4423, 0.635, 0.201], ["O", 0.7667, 0.8773, 0.7691], ["Al", 0.0257, 0.6179, 0.8944], ["Al", 0.2996, 0.9933, 0.9229], ["O", 0.8346, 0.4742, 0.572], ["Al", 0.0764, 0.0099, 0.3904], ["O", 0.924, 0.9467, 0.9133], ["O", 0.1008, 0.049, 0.5543], ["Al", 0.2895, 0.6311, 0.1938], ["O", 0.0406, 0.1078, 0.0443], ["O", 0.5786, 0.4855, 0.5816], ["O", 0.8269, 0.3608, 0.111], ["Al", 0.5965, 0.2269, 0.6497], ["Al", 0.6359, 0.7821, 0.7167], ["O", 0.2885, 0.658, 0.803], ["Al", 0.4059, 0.3526, 0.784], ["O", 0.8544, 0.0977, 0.6662], ["N", 0.8114, 0.1789, 0.3633], ["Al", 0.844, 0.2277, 0.7696], ["O", 0.3234, 0.9969, 0.7752], ["O", 0.392, 0.2306, 0.1399], ["Al", 0.5675, 0.1403, 0.3695], ["O", 0.8784, 0.5911, 0.9545], ["Al", 0.5299, 0.4269, 0.9623], ["Si", 0.3331, 0.1478, 0.2408], ["Si", 0.5676, 0.5576, 0.7016], ["O", 0.6439, 0.0092, 0.4162], ["Al", 0.9206, 0.8663, 0.2698], ["N", 0.4515, 0.2195, 0.7202], ["O", 0.2215, 0.9321, 0.3921], ["Al", 0.801, 0.3842, 0.9606], ["Al", 0.3681, 0.9615, 0.4332], ["O", 0.2627, 0.4722, 0.199], ["O", 0.6773, 0.7332, 0.3985], ["O", 0.7209, 0.3056, 0.7016], ["Al", 0.2134, 0.422, 0.604], ["O", 0.0666, 0.4419, 0.6568], ["N", 0.7005, 0.612, 0.7532], ["N", 0.5266, 0.8761, 0.8009], ["O", 0.2446, 0.2624, 0.5736], ["O", 0.6819, 0.4769, 0.9518], ["Al", 0.1601, 0.2676, 0.4389]]}, "structure_after_r2scan": {"lattice_angstrom": [[11.614, -0.043, -0.13], [-0.043, 11.164, 0.04], [-0.13, 0.04, 11.607]], "sites_fractional": [["O", 0.6632, 0.861, 0.5897], ["O", 0.014, 0.5584, 0.4274], ["Al", 0.4606, 0.0249, 0.7127], ["N", 0.0034, 0.2793, 0.514], ["O", 0.0891, 0.3291, 0.1255], ["Al", 0.7386, 0.9876, 0.6554], ["O", 0.881, 0.4189, 0.8013], ["O", 0.4541, 0.4638, 0.3555], ["O", 0.2896, 0.2495, 0.3369], ["Al", 0.1892, 0.8299, 0.2798], ["O", 0.5348, 0.6621, 0.9462], ["Al", 0.5448, 0.2761, 0.1405], ["O", 0.2409, 0.1509, 0.9276], ["Al", 0.1664, 0.5882, 0.4474], ["O", 0.2207, 0.8294, 0.6482], ["Al", 0.4285, 0.7459, 0.8371], ["O", 0.9224, 0.9494, 0.4005], ["Al", 0.0366, 0.3846, 0.7911], ["Al", 0.1051, 0.1835, 0.1705], ["O", 0.4225, 0.0673, 0.3276], ["Al", 0.0498, 0.8687, 0.8708], ["Al", 0.1579, 0.4688, 0.0803], ["Al", 0.599, 0.846, 0.4497], ["Al", 0.2194, 0.9859, 0.6579], ["O", 0.1008, 0.9948, 0.7829], ["N", 0.0479, 0.7419, 0.9887], ["Al", 0.5292, 0.7068, 0.0945], ["N", 0.8976, 0.7053, 0.2274], ["N", 0.6272, 0.205, 0.2483], ["Al", 0.3137, 0.4094, 0.3299], ["Al", 0.7438, 0.726, 0.2692], ["N", 0.1759, 0.6711, 0.3139], ["O", 0.4534, 0.8355, 0.4283], ["N", 0.7705, 0.9061, 0.2335], ["O", 0.3446, 0.8225, 0.9408], ["N", 0.7712, 0.7803, 0.9936], ["O", 0.2058, 0.609, 0.5935], ["O", 0.4294, 0.0519, 0.978], ["Al", 0.7734, 0.4736, 0.692], ["Al", 0.9575, 0.3944, 0.168], ["Al", 0.0907, 0.1246, 0.8872], ["Al", 0.9709, 0.4458, 0.5316], ["O", 0.5532, 0.8617, 0.0835], ["Al", 0.5554, 0.527, 0.2463], ["Si", 0.7938, 0.9054, 0.9055], ["Al", 0.6808, 0.1674, 0.963], ["Al", 0.7033, 0.6329, 0.9184], ["N", 0.3653, 0.0343, 0.5719], ["O", 0.5176, 0.4583, 0.7958], ["O", 0.0311, 0.5331, 0.1557], ["N", 0.227, 0.0808, 0.1745], ["O", 0.6202, 0.0764, 0.6814], ["N", 0.3692, 0.3818, 0.9403], ["O", 0.4907, 0.6828, 0.7018], ["Al", 0.2171, 0.7636, 0.0134], ["Al", 0.5337, 0.9449, 0.9497], ["O", 0.2892, 0.4299, 0.7348], ["O", 0.248, 0.6038, 0.0349], ["O", 0.071, 0.7109, 0.7708], ["O", 0.7934, 0.2417, 0.9021], ["Si", 0.9426, 0.2348, 0.3862], ["N", 0.0128, 0.2226, 0.7771], ["Al", 0.1206, 0.9832, 0.1059], ["N", 0.5562, 0.2532, 0.9838], ["Al", 0.7009, 0.8997, 0.097], ["Al", 0.3846, 0.1965, 0.5727], ["Al", 0.7425, 0.3012, 0.3044], ["N", 0.695, 0.0048, 0.9688], ["Al", 0.7818, 0.0188, 0.3549], ["Si", 0.196, 0.7021, 0.7004], ["N", 0.0619, 0.9141, 0.2322], ["Al", 0.5613, 0.4071, 0.454], ["O", 0.6511, 0.6443, 0.1744], ["O", 0.1687, 0.9228, 0.9767], ["N", 0.0634, 0.1704, 0.3287], ["O", 0.2667, 0.7954, 0.156], ["N", 0.2128, 0.4337, 0.4447], ["N", 0.5303, 0.2464, 0.4944], ["O", 0.5396, 0.4334, 0.1259], ["Al", 0.9087, 0.7017, 0.0605], ["O", 0.9049, 0.3584, 0.3055], ["Al", 0.2677, 0.5006, 0.8783], ["Al", 0.3815, 0.2132, 0.986], ["Al", 0.0212, 0.6193, 0.2837], ["Al", 0.0058, 0.1472, 0.6281], ["O", 0.6655, 0.4362, 0.3429], ["N", 0.1098, 0.4721, 0.9087], ["O", 0.4416, 0.6386, 0.1965], ["O", 0.7604, 0.8792, 0.771], ["Al", 0.0255, 0.6131, 0.8945], ["Al", 0.2991, 0.9915, 0.92], ["O", 0.8377, 0.4881, 0.5655], ["Al", 0.0751, 0.0077, 0.3924], ["O", 0.9247, 0.9474, 0.9066], ["O", 0.0996, 0.0475, 0.5543], ["Al", 0.2903, 0.633, 0.1934], ["O", 0.0427, 0.1075, 0.0425], ["O", 0.5738, 0.4895, 0.5829], ["O", 0.8392, 0.3636, 0.0885], ["Al", 0.5962, 0.2295, 0.6468], ["Al", 0.6286, 0.7857, 0.719], ["O", 0.2881, 0.6524, 0.8046], ["Al", 0.4059, 0.3462, 0.7871], ["O", 0.8541, 0.0982, 0.6625], ["N", 0.8128, 0.174, 0.3844], ["Al", 0.8447, 0.2344, 0.7612], ["O", 0.3217, 0.0016, 0.7748], ["O", 0.3986, 0.2265, 0.1469], ["Al", 0.5628, 0.1351, 0.374], ["O", 0.8797, 0.579, 0.9543], ["Al", 0.5343, 0.4231, 0.9662], ["Si", 0.3328, 0.1451, 0.2438], ["Si", 0.5621, 0.5579, 0.7038], ["O", 0.6423, 0.0018, 0.4152], ["Al", 0.9215, 0.8665, 0.2654], ["N", 0.4546, 0.2151, 0.7179], ["O", 0.219, 0.931, 0.3934], ["Al", 0.8149, 0.4089, 0.9483], ["Al", 0.3652, 0.9549, 0.4385], ["O", 0.2628, 0.4711, 0.2009], ["O", 0.6753, 0.7295, 0.3947], ["O", 0.7218, 0.3127, 0.6899], ["Al", 0.2145, 0.4233, 0.6054], ["O", 0.0695, 0.4459, 0.6555], ["N", 0.6945, 0.6162, 0.7518], ["N", 0.5237, 0.8819, 0.8034], ["O", 0.2444, 0.2592, 0.575], ["O", 0.6806, 0.4792, 0.9499], ["Al", 0.1606, 0.2675, 0.4408]]}, "run_times": ["r²SCAN and HSE06 on the channel's crystal in our DFT code (4 atoms): 11 s on 16 vCPUs (Intel Xeon).", "melt and quench of the insulator on the channel with PET-MAD, 10 runs (312 atoms): 1,296 to 5,108 s each on 16 vCPUs (AMD EPYC, Intel Xeon).", "r²SCAN relaxation of the stack in our DFT code, 10 runs (402 atoms): 342 to 895 s each on 16 vCPUs (AMD EPYC, Intel Xeon).", "melt, quench and vibrations of the glass with PET-MAD, on its energy's gradient, 6 runs (129 atoms): 3,103 to 5,280 s each on 4 vCPUs (AMD EPYC, Intel Xeon).", "r²SCAN relaxation of the glass in our DFT code, 6 runs (129 atoms): 105 to 243 s each on 16 vCPUs (AMD EPYC).", "levels of the glass in our DFT code, once with HSE06 and twice with dielectric-dependent PBE0, 6 runs (129 atoms): 120 to 178 s each on 16 vCPUs (AMD EPYC)."]}